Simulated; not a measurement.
{"formula": "Na2Sc2ZrS6", "space_group": "C2/m", "property": "relaxed structure and formation energy", "method": {"name": "r²SCAN", "program": "dft", "known_error": "On compounds other than oxides and halides in our tests, it missed measured formation enthalpies by 0.06 eV per atom and volumes by 1.6% on average. Its competing phases and elements may have used any of our builds. Put on one zero, their energies agreed within 0.13 meV per atom in nine of ten, but about one magnetic run in fifty ended in another state."}, "notes": ["A learned potential took the relaxation's first steps, and DFT finished it. No distortion of lower symmetry was looked for, except any that an order of spins or orbitals brings, so the crystal may be unstable against one.", "The hull is built from a list of measured and predicted phases of these elements, in the same method. Most of those were relaxed by a learned potential and then loosely by DFT, which in a few left the potential's cell as it was.", "In our tests the cohesive energies of 22 transition metals missed by 0.4 eV per atom on average, and a compound carries its elements' errors in proportion.", "A label such as S1 counts that element's sites, in the structure's order.", "The formation energy is relative to bcc Na, hcp Sc (ferromagnetic in r²SCAN, unlike the real metal; the moments lower that metal by about 40 meV per Sc atom), ω-Zr (lower in r²SCAN than its usual form) and orthorhombic S₈.", "Our list of phases has no other structure of this formula, so none was compared.", "The gap in r²SCAN is typically 20 to 30% too narrow, by our tests."], "structure": {"cell": {"a": 6.465, "b": 11.169, "c": 7.019, "beta": 107.92}, "sites": [["Na", "4g", 0, 0.1677, 0], ["Sc", "4h", 0, 0.3335, 0.5], ["Zr", "2c", 0, 0, 0.5], ["S", "4i", 0.2586, 0, 0.2858], ["S", "8j", 0.2366, 0.1662, 0.7144]], "relaxed_in": "r²SCAN", "before_relaxation": {"source": "a calculated one from the Alexandria database", "space_group": "C2/m", "cell": {"a": 6.475, "b": 11.185, "c": 7.105, "beta": 107.72}, "sites": [["Na", "4g", 0, 0.1672, 0], ["Sc", "4h", 0, 0.3334, 0.5], ["Zr", "2c", 0, 0, 0.5], ["S", "4i", 0.26, 0, 0.2871], ["S", "8j", 0.2365, 0.1664, 0.7132]]}}, "values": {"formation_energy_eV_per_atom": -1.964, "energy_above_hull_meV_per_atom": 0, "cohesive_energy_eV_per_atom": 5.02, "band_gap_eV": 1.81, "gap_is_direct": false, "least_direct_gap_eV": 2.33, "density_g_per_cm3": 2.89, "volume_Å3_per_atom": 21.92, "magnetic_order": "none", "dimensions_of_bonding": 3, "is_polar": false, "nearest_neighbours_Å": {"Zr–S": 2.57, "Sc–S": 2.58, "Na–S": 2.87}, "neighbours": {"Na": "6 S at 2.87 Å [NaS₆ octahedron, angles 80 to 100°]", "Sc": "6 S (2 at 2.58, 2 at 2.59 and 2 at 2.60 Å) [ScS₆ octahedron]", "Zr": "6 S (2 at 2.57 and 4 at 2.58 Å) [ZrS₆ octahedron]", "S1": "1 Zr at 2.57 Å, 2 Sc at 2.59 Å and 2 Na at 2.87 Å", "S2": "1 Zr at 2.58 Å, 2 Sc at 2.58 and 2.60 Å and 2 Na at 2.87 Å"}, "shortest_distances_of_other_pairs_Å": {"Na–Na": 3.72, "Sc–Sc": 3.72, "Sc–Zr": 3.72, "Na–Sc": 3.97, "Na–Zr": 3.98}, "lowest_mixture_of_other_formulas": [{"formula": "Na3Sc3ZrS8", "space_group": "R-3m", "share_of_atoms": 0.909, "formation_energy_eV_per_atom": -1.979, "structure_is_from": "Alexandria"}, {"formula": "ZrS2", "space_group": "P-3m1", "share_of_atoms": 0.091, "formation_energy_eV_per_atom": -1.793, "structure_is_from": "the Materials Project"}], "energy_above_that_mixture_meV_per_atom": -2}, "notes_on_the_results": {"notes": ["Through its 6 S, Na shares edges with 3 Na, 4 Sc and 2 Zr, and corners with 4 Sc and 2 Zr. Through its 6 S, Sc shares edges with 4 Na, 3 Sc and 3 Zr, and corners with 4 Na. Through its 6 S, Zr shares edges with 4 Na and 6 Sc, and corners with 4 Na.", "The relaxed crystal is itself among the listed phases, one from Alexandria.", "No moments survive from a start with parallel spins.", "The band gap is indirect, from Γ to the zone-boundary point k = (0.5, 0.5, −0.5). The least direct gap lies at a point near k = (0, 0.87, 0). Here k is in the reciprocal axes of the conventional cell."]}, "run_times": {"relaxation_and_ground_state": ["The learned potential PET-MAD, first guess at the structure, which DFT may not use (11 atoms): 12 s on 4 vCPUs (Intel Xeon).", "r²SCAN single point, 2 runs (11 atoms): 9 s (180 k-points) and 26 s (36 k-points, spin-polarised) on 4 vCPUs.", "r²SCAN relaxation (11 atoms, 36 k-points, 4 steps): 13 s on 4 vCPUs (Intel Xeon).", "r²SCAN single point with band energies (11 atoms, 36 k-points, bands at 97 k-points): 5 s on 16 vCPUs (AMD EPYC).", "r²SCAN single point with band energies, 2 runs (11 atoms, 36 k-points): 6 s (bands at 33 k-points) and 12 s (bands at 30 k-points) on 4 vCPUs.", "Together these used 6.5 vCPU-minutes."]}}